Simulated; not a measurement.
{"material": "amorphous Al₇₈Hf₁₂Sr₁₀ oxide", "nominal_atomic_percent": {"Al": 31.08, "Hf": 4.78, "O": 60.16, "Sr": 3.98}, "how_its_cells_were_made": "The learned potential PET-MAD-S 1.6 cooled 6 melts of about 103 atoms (starting temperature 3000 to 3500 K) at 66 to 77 K/ps, with its pressure corrected to DFT's, to 45% of their starting temperature, and then to 300 K in a few ps. VASP, in r²SCAN+rVV10 without spin, then relaxed each glass's atoms and volume at 0 K. Springs kept the hot anions from pairing. So fast a quench leaves more disorder than a real glass has, and the composition may really crystallise or unmix.", "cell": "Number 1 of 6. One cell's values scatter about the glass's.", "atoms_in_the_cell": {"Al": 32, "Hf": 5, "O": 62, "Sr": 4}, "structure": {"method": "A learned potential's quench, last relaxed in r²SCAN+rVV10 by our DFT code.", "cubic_cell_side_angstrom": 10.759, "positions_angstrom": {"Al": [[5.36, 2.82, 4.29], [7.75, 2.36, 6.52], [10.55, 3.27, 7.06], [3.43, 6.18, 1.99], [0.45, 9.88, 1.41], [2.45, 7.71, 7.64], [5.13, 10.34, 0.73], [10.15, 2.8, 10.26], [3.64, 1.06, 5.82], [6.21, 0.21, 4.69], [6.23, 10.64, 7.95], [0.91, 6.76, 1.25], [6.69, 7.74, 1.18], [4.43, 5.93, 4.97], [4.61, 8.57, 3.29], [8.57, 9.52, 2.97], [4.76, 8.88, 6.24], [1.54, 1.43, 8.48], [2.28, 1.3, 0.75], [4.53, 3.29, 1.35], [8.38, 8.01, 8.58], [5.05, 8.01, 9.23], [0.86, 5.44, 5.89], [4.21, 2.29, 9.07], [1.3, 3.6, 2.11], [2.7, 8.82, 10.54], [3.25, 0.41, 3.1], [6.33, 4.89, 2.75], [0.27, 9.44, 9.15], [9.75, 5.83, 10.54], [3.06, 3.73, 6.5], [8.35, 5.33, 6.71]], "Hf": [[9.11, 6.0, 3.35], [9.42, 10.57, 6.87], [7.3, 7.73, 5.44], [0.42, 1.06, 3.94], [8.3, 10.42, 10.72]], "O": [[7.52, 3.91, 7.3], [3.06, 8.77, 6.37], [6.89, 6.57, 2.47], [2.74, 1.42, 7.26], [6.64, 0.41, 0.73], [0.24, 2.92, 3.35], [5.15, 0.04, 6.26], [4.1, 2.75, 5.52], [2.98, 5.3, 5.64], [7.78, 6.89, 7.34], [5.81, 3.01, 2.52], [1.85, 5.33, 2.01], [5.72, 9.09, 4.59], [9.84, 8.83, 7.99], [3.75, 3.74, 8.1], [5.48, 4.67, 4.32], [7.91, 9.41, 6.24], [2.8, 7.33, 0.78], [0.1, 5.94, 4.37], [10.51, 10.39, 5.24], [1.76, 10.27, 0.19], [3.18, 9.46, 3.42], [0.3, 0.21, 8.27], [6.05, 7.17, 10.38], [8.6, 6.88, 9.85], [7.58, 0.0, 3.65], [8.72, 8.04, 3.92], [3.97, 6.91, 3.5], [4.76, 0.99, 3.93], [1.3, 3.67, 6.27], [7.56, 9.58, 9.1], [9.55, 2.06, 6.25], [0.74, 2.78, 0.63], [0.72, 8.3, 2.12], [9.12, 1.46, 10.68], [5.58, 8.92, 7.82], [7.67, 0.87, 7.45], [8.03, 8.91, 1.38], [3.89, 0.61, 1.39], [10.03, 4.92, 6.85], [5.35, 7.1, 5.88], [10.17, 9.53, 10.68], [2.29, 0.9, 4.63], [1.2, 6.86, 6.82], [6.78, 2.04, 5.08], [9.97, 6.11, 1.54], [1.51, 0.56, 2.3], [0.29, 2.76, 8.67], [8.06, 4.37, 2.81], [4.34, 9.35, 10.2], [3.76, 6.99, 8.62], [5.4, 8.86, 1.77], [4.86, 3.3, 10.42], [9.14, 4.22, 10.25], [2.91, 2.82, 1.87], [7.98, 5.84, 5.09], [1.78, 8.59, 9.03], [9.92, 10.62, 2.5], [4.73, 5.08, 1.61], [5.32, 1.01, 8.87], [2.64, 1.76, 9.83], [0.68, 6.2, 10.32]], "Sr": [[6.77, 4.83, 9.56], [8.08, 2.04, 2.27], [1.25, 8.34, 4.63], [2.72, 5.09, 9.78]]}}, "density": {"method": "The volume that VASP's r²SCAN+rVV10 gave after the learned potential's quench.", "known_error": "It was 4% from the measured density (root mean square) in 45 oxide glasses and dense films.", "g_per_cm3": 4.13}, "thermal_conductivity": {"method": "Calculated by the harmonic theory of Allen and Feldman, in r²SCAN+rVV10 without spin, by our plane-wave PAW DFT code. That relaxed the cell's atoms again at its volume, to 0.003 eV/Å, and found its force constants by perturbation theory, at 500 eV and Γ. They were interpolated to 4×4×4 wavevectors, with the long-ranged forces of the Born charges. A mode's diffusivity sums its couplings to the others by the heat flux, and we gave that sum's delta function a Gaussian's standard deviation of 1.3 meV, which is four spacings of the lower half of the modes. The modes have Bose–Einstein statistics, and the structure is frozen at every temperature. Anharmonicity, the long free paths of sound waves, any electrons' heat and a film's interfaces are left out.", "known_error": "It usually reads low, and it failed its check on films. For about 55 bulk oxide glasses at room temperature, it gave a median 0.8 of the measured value, and 0.65 to 1.1 for eight in ten. About a quarter of those were measured as diffusivities, which we multiplied by our own heat capacities. For 19 oxide and nitride films the median was 0.8 too, but that range was 0.5 to 1.6, and it predicted the changes between one laboratory's films no better than assuming none. In–Zn and In–Ga–Zn oxides read 0.45 to 0.75, and no oxide of Hf or Zr could be checked. Other temperatures are nearly unchecked, and the cold values can be much lower still, as Si₃N₄'s was at 100 K.", "at_300_k_w_per_m_k": 1.01, "along_x_y_and_z_at_300_k_w_per_m_k": [0.94, 1.06, 1.02], "by_temperature_w_per_m_k": {"100 K": 0.43, "150 K": 0.64, "200 K": 0.799, "250 K": 0.918, "300 K": 1.01, "400 K": 1.12, "500 K": 1.19, "600 K": 1.23}}, "dielectric_response": {"method": "Perturbation theory in r²SCAN+rVV10 by our DFT code, on a shifted 2×2×2 mesh, with the ions' part from the harmonic modes at Γ. One soft mode can dominate that part in a cell.", "known_error": "These weren't themselves checked against measurements. In 356 oxide cells both constants were a median 2% above those of a method in VASP, whose static constant erred by about 25% against measured oxides. That one was 1.6 to 1.8 times too high for five of nine films with much La or Zr, and only 0.4 to 0.6 of the four highest measured constants, those of Nb₂O₅, SrTa₂O₆, LaLuO₃ and a bismuth borate.", "electronic_dielectric_constant": 2.97, "static_dielectric_constant": 9.52, "mean_born_charges_e": {"Al": 2.73, "Hf": 4.35, "O": -1.92, "Sr": 2.52}}, "run_times": ["r²SCAN+rVV10 relaxation, perturbation theory with a field and Allen–Feldman sums in our DFT code (103 atoms): 518 s on 16 vCPUs (AMD EPYC)."]}